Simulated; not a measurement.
{"formula": "Cs2TlIrBr6", "space_group": "Fm-3m", "property": "effective masses", "method": {"name": "r²SCAN+rVV10 without spin–orbit coupling or phonons, as the bare bands' conductivity masses, averaged over each edge's carriers at 300 K", "program": "The DFT code and BoltzTraP2 26.3.1"}, "notes": ["The distance to the next band is the least at one k-point, among the states within 0.1 eV of the edge.", "Spin–orbit coupling on its heavy atoms can change the masses markedly.", "Spin–orbit coupling splits a degenerate valence top, and in our tests on nine cubic crystals made the holes' density-of-states mass 1.8 times lighter.", "Coordinates of k are in the reciprocal axes of the conventional cell.", "The remaining notes are on the crystal's structure and ground state.", "In our tests on compounds of Rh, Ir, Pd, Pt or Au with oxygen or a halogen, the gap in r²SCAN+rVV10 was typically 30 to 50% narrower than HSE06's, which may itself be too wide.", "With spin–orbit coupling a gap in r²SCAN+rVV10 is usually too narrow, so it needn't be nearer the real one than the gap without."], "caution": "Some of these results are doubtful; see the notes after them.", "structure": {"cell": {"a": 11.093}, "sites": [["Cs", "8c", 0.25, 0.25, 0.25], ["Tl", "4a", 0, 0, 0], ["Ir", "4b", 0.5, 0.5, 0.5], ["Br", "24e", 0.2749, 0, 0]], "relaxed_in": "r²SCAN+rVV10", "starting_structure": "a calculated one from the Open Quantum Materials Database"}, "values": {"electron_mass_mₑ": 0.43, "electron_density_of_states_mass_mₑ": 4.1, "effective_density_of_conduction_states_at_300_K_per_cm3": 2.1e+20, "conduction_bottom_at": "near k = (0.5, 0.5, 0.06)", "distance_to_the_next_conduction_band_eV": 0.0, "hole_mass_mₑ": 3.3, "hole_density_of_states_mass_mₑ": 12, "effective_density_of_valence_states_at_300_K_per_cm3": 1.1e+21, "valence_top_at": "X", "distance_to_the_next_valence_band_eV": 0.0}, "ground_state": {"method": "r²SCAN+rVV10", "program": "dft", "energy_above_hull_meV_per_atom": 14, "magnetic_order": "none"}, "notes_on_the_results": {"notes": ["Two bands meet at the valence top, to within 5 meV."], "on_the_method": {"known_error": "We have no test on bands as narrow as its holes', whose masses depend strongly on the functional, and whose real carriers often hop as small polarons."}}, "run_times": {"this_property": ["r²SCAN+rVV10 single point with band energies, 2 runs (10 atoms, 3×3×3 k-mesh): 9 s (bands at 2 k-points) and 14 s (bands at 16 k-points) on 4 vCPUs (Intel Xeon).", "r²SCAN+rVV10 single point with band energies, 5 runs (10 atoms, 3×3×3 k-mesh): from 8 s (bands at 92 k-points) to 23 s (bands at 255 k-points) on 16 vCPUs (Intel Xeon), summing to 91 s.", "BoltzTraP2, band interpolation and Boltzmann transport (10 atoms, 5 bands, 579 irreducible k-points): 14 s on 4 vCPUs (AMD EPYC).", "Together these used 27 vCPU-minutes."]}}